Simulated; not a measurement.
{"formula": "KNpH2F8", "space_group": "P-1", "property": "magnetic ordering temperature, exchange couplings and magnons", "method": {"name": "r²SCAN+rVV10 fit to collinear orders' energies, with a classical Monte Carlo", "program": "The DFT code and UppASD 6.0.2", "known_error": "Our tests had too few crystals with such spins to give its error."}, "notes": ["These values belong to the calculated collinear order, which may well not be the real one, and another order would have others.", "The couplings are from the energies of collinear orders, with the relaxed crystal held. 14 runs were made, in cells of up to 24 atoms. The k-meshes have 32 to 36 points.", "The Curie–Weiss temperature is much rougher than an ordering temperature, and can have the wrong sign where couplings compete.", "With the same couplings, quantum spins S would have mean-field and Curie–Weiss temperatures (S + 1)/S times as large as these classical ones.", "The remaining notes are on the crystal's structure and ground state.", "A partly filled 5f shell has several states in r²SCAN, and a calculation can end in one that is up to 0.1 eV per atom above the lowest, with another gap and another ranking of the magnetic orders.", "The ground state's moments on neptunium are the spins alone, without the orbital moments that spin–orbit coupling brings. The real moments on neptunium, and their order, may be quite different, or they may vanish.", "r²SCAN puts the filled 5f levels of neptunium too high and the empty ones too low, so the real gap may be much wider than r²SCAN's, as it was by 1.5 to 2 eV in our tests of three dioxides.", "With spin–orbit coupling a gap in r²SCAN+rVV10 is usually too narrow, so it needn't be nearer the real one than the gap without.", "r²SCAN+rVV10 can choose the wrong magnetic order, or give one to a crystal that really has none."], "caution": "Some of these results are doubtful; see the notes after them.", "structure": {"cell": {"a": 4.588, "b": 4.82, "c": 8.026, "alpha": 91.04, "beta": 96.57, "gamma": 108.43}, "sites": [["K", "1a", 0, 0, 0], ["Np", "1b", 0, 0, 0.5], ["H", "2i", 0.3376, 0.5469, 0.8257], ["F", "2i", 0.1987, 0.2341, 0.3101], ["F", "2i", 0.2615, 0.2688, 0.719], ["F", "2i", 0.2774, 0.7443, 0.4934], ["F", "2i", 0.3607, 0.6978, 0.9115]], "relaxed_in": "r²SCAN+rVV10", "starting_structure": "a calculated one from the Alexandria database"}, "values": {"curie_temperature_K": null}, "ground_state": {"method": "r²SCAN+rVV10", "program": "dft", "energy_above_hull_meV_per_atom": 29, "magnetic_order": "ferromagnetic", "kind_of_order_is_decided_in_this_method": false}, "notes_on_the_results": {"notes": ["Because of the f moments of Np, none of the figures below is given as a value.", "They are fitted to E = −Σ J e·e over pairs of unit vectors, so a positive J favours parallel spins. There are 7 couplings, out to 9.3 Å, which take in those of longer bonds. The fit has no separate term for 4 bonds within that reach, the shortest at 7.63 Å, so their couplings are either missing or taken in by others. They have as many terms as there are energies, so nothing tests the fit. The spins are Np 2.0 μB, by the orders' net moments. Spin–orbit coupling is left out, and the functional describes the f moments of Np badly, so what follows may be far from the truth.", "The chief couplings in meV, each with the first atom's number of such neighbours: Np–Np +0.08 (2 at 4.59 Å), +0.03 (2 at 4.82 Å), 0.00 (2 at 5.50 Å), 0.00 (2 at 8.03 Å), 0.00 (2 at 8.78 Å), 0.00 (2 at 9.21 Å), 0.00 (2 at 9.29 Å).", "All of one atom's couplings add up to: Np +0.21 meV.", "In the model this order is stable against every small turn, so no spiral, canting or other order lies lower.", "In a classical Monte Carlo (UppASD) it orders at 0.37 K, against 0.81 K in mean field. In one direction its order has next to no stiffness, since its layers or chains are hardly coupled or since couplings cancel, and a lone layer or chain of such spins never quite orders. So the Monte Carlo's figure is only an estimate: the temperature at which the order spreads across the finite sample that was simulated, or across one of its layers. Whether and where the real crystal orders would depend on its anisotropy and on quantum fluctuations, which are left out. The Curie–Weiss temperature is +0.81 K for these classical spins.", "Magnons, by UppASD's linear spin-wave theory without anisotropy: their band is 0.43 meV wide, and the stiffness D of ħω = Dq² is 0.31 meV Å², the geometric mean of three principal values that run from 0.03 to 1.7. That is an exchange stiffness A of 0.00 pJ/m.", "The remaining notes are on the crystal's structure and ground state.", "The magnetic order is undecided, since the lowest states are too close to rank with confidence."]}, "run_times": {"this_property": ["r²SCAN+rVV10 single point, 14 runs (24 atoms, spin-polarised): from 51 s (36 k-points) to 97 s (32 k-points) on 16 vCPUs (Intel Xeon), summing to 17 min.", "UppASD, classical Heisenberg Monte Carlo temperature scan with the model's ground state and spin waves (1 spin and 7 couplings per cell, supercells of some thousands of spins): 18 s on 16 vCPUs (AMD EPYC).", "Together these used 4.5 vCPU-hours."]}}